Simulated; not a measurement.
{"formula": "Sc2TeSe2", "space_group": "Immm", "property": "point defect", "of": {"defect": "Te on Se's site"}, "method": {"name": "r²SCAN+rVV10 supercell at one k-point, searched from several starting structures in PBEsol, corrected for its size, and set against HSE06's band edges", "program": "VASP 6.6.1, with our DFT code for the band edges and the permittivity, and pydefect 0.10.1 for the correction"}, "notes": ["Charges from +2 to −2 were calculated, in a supercell of 50 atoms whose images lie 11.4 Å apart. There, at one mean-value k-point, away from Γ, VASP relaxed 16 defect structures with PBEsol, and then, with r²SCAN+rVV10, the best at each charge that the defect held. A relaxation stops, often at its first step in the second functional, once it is predicted to gain under 4 meV more in the first or 8 meV in the second, and that gain is counted. One that runs out of steps may have up to 50 meV left. The size correction (after Kumagai and Oba) uses a static permittivity of 17 to 25 by axis.", "The remaining notes are on the crystal's structure and ground state.", "Without spin–orbit coupling, a narrow gap in r²SCAN+rVV10 of a compound of Sb, Te, Hg or Tl can be too wide as well as too narrow.", "With spin–orbit coupling a gap in r²SCAN+rVV10 is usually too narrow, so it needn't be nearer the real one than the gap without."], "caution": "Some of these results are doubtful; see the notes after them.", "structure": {"cell": {"a": 3.96, "b": 5.354, "c": 12.522}, "sites": [["Sc", "4i", 0, 0, 0.1687], ["Te", "2b", 0, 0.5, 0.5], ["Se", "4j", 0.5, 0, 0.3142]], "relaxed_in": "r²SCAN+rVV10", "starting_structure": "a calculated one, made by putting other elements into a structure from the Materials Project or the Crystallography Open Database and relaxing it with the learned potential PET-OMat"}, "values": {"host_band_gap_eV": 1.34, "stable_charges": [0], "transition_levels": [], "formation_energy_with_fermi_level_at_valence_band_top_eV": {"+2": 1.09, "+1": 0.54, "0": 0.14}, "formation_energy_with_fermi_level_in_mid_gap_eV": 0.14, "growth_for_these_energies": {"favours_the_defect": "most", "chemical_potentials_from_elements_at_0_K_eV": {"Te": 0.0, "Se": -0.89}, "in_equilibrium_with": ["the phases into which the crystal would decompose, in its place", "solid Sc₂Se₃ from the Materials Project", "solid Sc₂Te₃ from the Materials Project"]}}, "ground_state": {"method": "r²SCAN+rVV10", "program": "our DFT code", "energy_above_hull_meV_per_atom": 33, "magnetic_order": "none"}, "notes_on_the_results": {"notes": ["Aligned by the mean electrostatic potential, HSE06's valence-band top lies 0.16 eV below r²SCAN+rVV10's, and its conduction-band bottom 0.26 eV above r²SCAN+rVV10's, whose gap is 0.91 eV with the supercell's settings. These values leave out spin–orbit coupling, which narrows the ground state's gap by 0.15 eV. Unless it is said below, a deep level stays put while those edges move, so its depth changes by that edge's shift.", "The defect is neutral at every Fermi level, with no level in the gap. No positive state was found to be stable in the gap (though the crossing (+1/0) lies only 0.40 eV inside the valence band).", "At a charge of 0, it has 4 Sc at 2.81 to 2.91 Å, where Se had 4 Sc at 2.69 Å.", "These energies put the crystal 33 meV per atom above its competing phases of other formulas, so it is taken as level with them, which narrows the chemical potentials' range or fixes them.", "At a charge of +2 and +1, where it isn't stable, the last carriers may be the band's own, which only so small a cell holds near the defect. An electron that might trap itself beside it wasn't sought. Only the nearest neighbours are listed, so longer bonds may be left out."], "on_the_method": {"known_error": "This sort of defect wasn't checked systematically, but donors' levels deeper than 0.1 eV were 0.4 eV from measured ones on average, and anion vacancies' 0.6 eV; formation energies were 0.5 eV off for Schottky and Frenkel pairs, nearly all in halides, and a like calculation of neutral oxygen vacancies was 0.8 eV off."}}, "run_times": {"this_property": ["Our DFT code, r²SCAN single point, 2 runs (5 atoms): 7 s (72 k-points) and 12 s (320 k-points) on 4 vCPUs (AMD EPYC).", "Our DFT code, r²SCAN single point with band energies, 2 runs (5 atoms, 72 k-points): 8 s (bands at 28 k-points) and 10 s (bands at 78 k-points) on 4 vCPUs (AMD EPYC).", "Our DFT code, HSE06 single point with band energies (5 atoms, 135 k-points, bands at 6 k-points): 76 s on 16 vCPUs (AMD EPYC).", "Our DFT code, r²SCAN single point with band energies (5 atoms, 144 k-points, bands at 4 k-points): 7 s on 4 vCPUs (AMD EPYC).", "Our DFT code, r²SCAN DFPT Γ-point phonons, permittivity and Born charges with their ground state (5 atoms, 135 k-points, further k-points of its own for the field's response): 27 s on 16 vCPUs (AMD EPYC).", "pydefect, finite-size charge corrections, 18 runs: 2 to 4 s each on 4 vCPUs (AMD EPYC), summing to 55 s.", "Its runs, timed or not, include those on the perfect crystal, and any on an element, but not those behind its hull of competing phases."]}}